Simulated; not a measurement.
{"title": "Ru dissolved in Ni₂Si", "series": ["Guests in Ni₂Si, between the sites", "Guests in Ni₂Si, on the Ni site", "Guests in Ni₂Si, on the Si site", "Ru in silicides, between the sites", "Ru in silicides, on a metal's site", "Ru in silicides, on a non-metal's site"], "method": "Plane-wave PAW DFT in our DFT code, in a neutral periodic cell of the ideal crystal, of fixed size, at 0 K, with no zero-point energy or spin–orbit coupling. The learned potential PET-OMat-S 1.0 proposed starting structures, and gives none of the values. r²SCAN relaxed them with quicker settings: a 2×2×2 k-mesh, a smearing of 0.2 eV, coarser grids, larger cores for a host's late metals, and plane waves that fade out around 390 eV. r²SCAN's energies are single points at those structures, on a 7×7×6 mesh (interpolated from a coarser one) with that cutoff at 510 eV and a search for lower electronic and magnetic states, and are extrapolated from a smearing of 0.1 eV to none. PBEsol, RPBE and optB86b-vdW gave single points on the coarse mesh, with spin only where r²SCAN has moments and with those structures stretched to each one's own lattice, and take r²SCAN's correction for the mesh.", "definitions": "A solution energy is that of putting one guest atom in the crystal, and is positive where that costs energy. The guest comes from hexagonal close-packed Ru. A removed host atom goes to a reservoir at either of two limits. Each is where the host meets that pure element (face-centred cubic Ni; diamond-cubic Si) or, if that comes first, where the other element's vacancies cost nothing. Each method has its own limits, which are named as in r²SCAN. These are outer bounds, which ignore antisites, the host's other compounds and any that the guest would form. A relaxation volume is by how much the defect would swell the crystal at a fixed shape (which the bulk modulus also assumes), from the cell's pressure. The strain energy is roughly what that swelling would take off the solution energy, and hasn't been taken off. A route's highest saddle includes the making of any vacancy, and so is its activation energy in equilibrium, along its easiest direction. Routes and sites that aren't listed aren't compared, and may be lower.", "known_errors": "These solution energies haven't been checked against measurements. Interstitials' barriers in compounds haven't been checked against measurements. In compounds, activation energies were on average 51% off the measured ones, and 9 of 10 were too high. That misses our mark for the values. In tests, a final mesh 1.6 times as dense moved 9 solution energies by 0.03 eV on average (0.9% of their size, and 0.06 eV at most). Cells of twice the size moved 15 solution energies by 0.05 eV on average (1.4% of their size, and 0.19 eV at most). VASP in our DFT code's place moved 9 solution energies by 0.01 eV on average (0.3% of their size, and 0.03 eV at most).", "host": {"name": "Ni₂Si", "structure": "Co₂Si type", "space_group": "Pnma (62)", "r²SCAN lattice constants, Å": [4.93, 3.698, 7.01], "r²SCAN bulk modulus, GPa": 219, "supercell": "96 sites, at least 10.19 Å from their images", "formation energy, eV per atom": {"r²SCAN": -0.53, "PBEsol": -0.62, "RPBE": -0.51, "optB86b-vdW": -0.54}, "r²SCAN mean Bader charges, e": {"Ni": -0.28, "Si": 0.56}, "r²SCAN chemical potentials, in eV from the pure elements'": {"Ni-rich": {"Ni": 0.0, "Si": -1.58}, "Si-rich": {"Ni": -0.79, "Si": 0.0}}}, "sites": {"on the Ni site": {"solution energy, eV": {"against pure Ni": {"r²SCAN": 0.07, "PBEsol": 0.22, "RPBE": 0.05, "optB86b-vdW": 0.13}, "Ni-rich": {"r²SCAN": 0.07, "PBEsol": 0.22, "RPBE": 0.05, "optB86b-vdW": 0.13}, "Si-rich": {"r²SCAN": -0.72, "PBEsol": -0.72, "RPBE": -0.72, "optB86b-vdW": -0.68}}, "agreement": "r²SCAN, PBEsol, RPBE and optB86b-vdW put its value against pure Ni from 0.05 to 0.22 eV, a spread of 243% of r²SCAN's value.", "in r²SCAN": {"guest's nearest atoms' distances, Å": {"Si": [2.37, 2.37, 2.41, 2.57, 2.57], "Ni": [2.6, 2.61, 2.62, 2.62, 2.64, 2.69, 2.73, 2.73]}, "guest's Bader charge, e": -0.6, "guest's Bader volume, Å³": 14.8, "guest's moment, μB": 0.0, "relaxation volume, Å³": 4.2, "those distances in the perfect crystal, Å": {"Si": [2.32, 2.32, 2.39, 2.55, 2.55], "Ni": [2.54, 2.54, 2.54, 2.54, 2.56, 2.61, 2.69, 2.69]}, "guest's distance from the site, Å": 0.06, "largest move of a host atom, Å": 0.13, "strain energy of the fixed cell, eV": 0.01, "atoms around the guest (x y z from it, Å)": "Si -1.35 -1.86 -0.58; Si -1.35 1.86 -0.58; Si 0.93 0.00 -2.22; Si 1.22 1.84 1.30; Si 1.22 -1.84 1.30; Ni -2.51 0.00 0.70; Ni 2.53 0.00 0.66; Ni 1.52 1.88 -0.99; Ni 1.52 -1.88 -0.99; Ni 0.68 0.00 2.55; Ni -1.96 0.00 -1.84; Ni -1.06 1.85 1.71; Ni -1.06 -1.85 1.71; Si -1.61 0.00 2.93; Ni -0.43 1.82 -2.79; Ni -0.43 -1.82 -2.79", "each Wyckoff site's energy over the lowest, with the quicker settings, eV": [["4c", 0.0], ["4c", 0.14]]}}, "on the Si site": {"solution energy, eV": {"against pure Si": {"r²SCAN": 3.01, "PBEsol": 3.29, "RPBE": 2.87, "optB86b-vdW": 2.99}, "Ni-rich": {"r²SCAN": 1.43, "PBEsol": 1.42, "RPBE": 1.33, "optB86b-vdW": 1.38}, "Si-rich": {"r²SCAN": 3.01, "PBEsol": 3.29, "RPBE": 2.87, "optB86b-vdW": 2.99}}, "agreement": "r²SCAN, PBEsol, RPBE and optB86b-vdW put its value against pure Si from 2.87 to 3.29 eV, a spread of 14% of r²SCAN's value.", "in r²SCAN": {"guest's nearest atoms' distances, Å": {"Ni": [2.42, 2.42, 2.42, 2.42, 2.43, 2.45, 2.5, 2.55, 2.66, 2.66], "Si": [2.85, 3.0, 3.0]}, "guest's Bader charge, e": -0.05, "guest's Bader volume, Å³": 13.9, "guest's moment, μB": 1.39, "relaxation volume, Å³": 5.1, "guest's moment in the other methods, μB": {"PBEsol": 0.0, "RPBE": 0.8, "optB86b-vdW": 0.0}, "those distances in the perfect crystal, Å": {"Ni": [2.29, 2.29, 2.29, 2.3, 2.32, 2.32, 2.39, 2.55, 2.55, 2.68]}, "guest's distance from the site, Å": 0.18, "largest move of a host atom, Å": 0.18, "strain energy of the fixed cell, eV": 0.02, "atoms around the guest (x y z from it, Å)": "Ni -1.13 2.02 -0.73; Ni -1.13 -2.02 -0.73; Ni 0.08 0.00 -2.42; Ni 0.81 1.92 1.24; Ni 0.81 -1.92 1.24; Ni -0.66 0.00 2.36; Ni 2.47 0.00 0.35; Ni -2.52 0.00 0.36; Ni 1.36 1.89 -1.28; Ni 1.36 -1.89 -1.28; Si -2.14 0.00 -1.88; Si -1.83 1.83 1.52; Si -1.83 -1.84 1.52; Si 2.53 0.00 -1.94; Ni 1.82 0.00 2.82"}}, "added, as an interstitial": {"solution energy, eV": {"r²SCAN": 3.13, "PBEsol": 3.25, "RPBE": 2.76, "optB86b-vdW": 2.97}, "agreement": "r²SCAN, PBEsol, RPBE and optB86b-vdW put it from 2.76 to 3.25 eV, a spread of 16% of r²SCAN's value.", "in r²SCAN": {"form": "The guest is on a site of Ni, 0.18 Å from its centre. Empty or shared site: Ni (3.3 Å from the guest). An atom of Ni (2.7 Å from the guest) lies off the sites, 2.06 Å from an atom of Si. An atom of Ni (3.9 Å from the guest) lies off the sites, 2.05 Å from an atom of Si.", "guest's nearest atoms' distances, Å": {"Si": [2.37, 2.4, 2.5, 2.55, 2.56], "Ni": [2.64, 2.66, 2.66, 2.66, 2.67, 2.75, 2.75, 2.76, 2.77]}, "guest's Bader charge, e": -0.47, "guest's Bader volume, Å³": 14.8, "guest's moment, μB": 0.0, "relaxation volume, Å³": 21.4, "atoms around the guest (x y z from it, Å)": "Si 1.39 -1.87 -0.43; Si 1.41 1.85 -0.60; Si -1.28 -0.17 -2.13; Si -1.20 1.85 1.29; Si -1.22 -1.81 1.35; Ni -2.54 0.01 0.74; Ni -1.63 1.87 -0.96; Ni -0.67 0.04 2.58; Ni 2.51 0.01 0.88; Ni -1.59 -1.96 -0.88; Ni 0.48 0.80 -2.59; Ni 1.05 1.85 1.75; Ni 2.25 -0.14 -1.60; Ni 1.04 -1.80 1.83; Ni 0.43 -1.78 -2.63; Si 1.55 0.03 3.07", "strain energy of the fixed cell, eV": 0.31}}}, "compared": {"Ni-rich": {"lowest of these sites": {"r²SCAN": "Ni site", "PBEsol": "Ni site", "RPBE": "Ni site", "optB86b-vdW": "Ni site"}, "each route's highest saddle over the guest on its lowest site, eV": {"as an interstitial": {"r²SCAN": 4.99, "PBEsol": 4.96, "RPBE": 4.38, "optB86b-vdW": 4.62}, "by Ni vacancies": {"r²SCAN": 2.51, "PBEsol": 2.64, "RPBE": 2.37, "optB86b-vdW": 2.5}}, "lowest of these routes": {"r²SCAN": "by Ni vacancies", "PBEsol": "by Ni vacancies", "RPBE": "by Ni vacancies", "optB86b-vdW": "by Ni vacancies"}}, "Si-rich": {"lowest of these sites": {"r²SCAN": "Ni site", "PBEsol": "Ni site", "RPBE": "Ni site", "optB86b-vdW": "Ni site"}, "each route's highest saddle over the guest on its lowest site, eV": {"as an interstitial": {"r²SCAN": 5.78, "PBEsol": 5.9, "RPBE": 5.15, "optB86b-vdW": 5.43}, "by Ni vacancies": {"r²SCAN": 1.72, "PBEsol": 1.7, "RPBE": 1.59, "optB86b-vdW": 1.69}}, "lowest of these routes": {"r²SCAN": "by Ni vacancies", "PBEsol": "by Ni vacancies", "RPBE": "by Ni vacancies", "optB86b-vdW": "by Ni vacancies"}}}, "run_times": ["r²SCAN relaxation of the perfect supercell, in our DFT code (96 atoms): 31 s on 16 vCPUs (AMD EPYC).", "r²SCAN single points at the full cutoff, on the fine mesh with a search for lower electronic states, and on the coarse mesh, in our DFT code, 8 runs (96 to 97 atoms): 26 to 38 s each on one H100.", "single points in PBEsol, RPBE, optB86b-vdW, in our DFT code, 4 runs (96 to 97 atoms): 9 to 32 s each on one H100.", "relaxations of a reference crystal or molecule in each functional, in our DFT code, 8 runs (1 to 12 atoms): 6 to 52 s each on 8 vCPUs (AMD EPYC).", "a search for single sites' forms with the learned potential PET-OMat-S 1.0, which only proposes structures, 2 runs (96 atoms): 40 to 71 s each on 4 vCPUs (Intel Xeon).", "r²SCAN relaxations of one site, in our DFT code, 2 runs (96 atoms): 153 to 205 s each on 8 vCPUs (AMD EPYC 9755).", "a search for forms and paths with the learned potential PET-OMat-S 1.0, which only proposes structures (97 atoms): 2,823 s on 8 vCPUs (AMD EPYC).", "a stretch of the search for the lowest path, which is many r²SCAN relaxations and elastic bands, in our DFT code (97 atoms): 471 s on one H100."]}